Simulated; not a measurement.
{"material": "Cmcm HfGe₂(010) on P6₃/mmc Nb₄AlC₃(0001)", "family": "joints between two conductors", "design": {"substrate": "Nb4AlC3", "film": "HfGe2", "fit": 1}, "method": "One abrupt interface between two stoichiometric slabs in vacuum, at 0 K, with the film strained to the substrate. Indices are on the axes of each space group's standard setting. Each crystal was relaxed beforehand in r²SCAN+rVV10 in VASP. The learned potential PET-MAD ranked its faces and endings, and with D3 chose the arrangement, and but for magnetic metals and some other magnets set the film's thinning and inner displacements and each slab's far face, which DFT holds as they are. r²SCAN+rVV10 in our DFT code (PAW, 480 eV, dipole correction) relaxed up to 6 Å on each side of the interface, and the same atoms of each slab alone, for up to three pairs of endings. The values are those of the pair with the highest work of separation less the cost of its two cuts, which is the potential's less what the bare slabs gain in DFT.", "check_against_measurements": {"summary": "The works were compared with published values for 30 pairs. The 6 pairs of solid elements, whose values rest on estimated surface energies, were 0.27 J/m² off (root mean square), but the 24 of a metal on a carbide, nitride or boride, mostly measured as liquid drops and then raised by 28% (the median by which the solid metals' calculated surface energies exceed their liquids' measured surface tensions), were 1.3 J/m² too high on average, and their differences hardly beat predicting none (1.15 against 1.26 J/m²). The work functions of 41 faces, nearly all of elements, were 0.31 eV off, and 0.11 eV too low on average. Works between other compounds, and the distance, are unchecked. About a fifth of the library was added after this comparison: most of its magnets, ordered alloys and semimetals, every crystal of over 24 atoms, and those with Pr, Nd or a noble gas.", "properties": {"work of separation": {"bar": "missed, with an error in a change of 1.18 J/m², against a bar of 0.45 and 1.44 for predicting no change", "least_change_taken_as_resolved": "1.45 J/m²"}, "contact potential": {"bar": "missed, with an error in a change of 0.41 eV, against a bar of 0.30 and 0.82 for predicting no change", "least_change_taken_as_resolved": "0.45 eV"}}}, "warnings": ["Nothing tests how far the two crystals would react in time, or whether this interface could be grown. Other faces, endings or oxygen contents can give very different values."], "substrate": {"formula": "Nb4AlC3", "space_group": "P6_3/mmc", "lattice_lengths_A": [3.135, 3.135, 24.262], "face": "(0001)", "cells_in_the_ending": 1, "outer_planes_before_relaxing": "Nb, C at 1.2 Å, Nb at 2.5 Å", "on_the_relaxed_bare_face": "each element's outermost atom lies at a depth of 0.0 Å for Nb, 1.1 Å for C and 9.8 Å for Al", "bare_work_function_eV": 4.58}, "film": {"formula": "HfGe2", "space_group": "Cmcm", "lattice_lengths_A": [3.78, 14.938, 3.733], "face": "(010)", "cells_in_the_ending": 1, "outer_planes_before_relaxing": "Ge₂, Hf at 2.2 Å, Ge at 2.9 Å", "on_the_relaxed_bare_face": "each element's outermost atom lies at a depth of 0.0 Å for Ge and 2.3 Å for Hf", "note": "The lattice lengths are the unstrained crystal's, and the bare levels the strained film's.", "bare_work_function_eV": 5.21}, "fit": "3 cells of HfGe₂(010) on 5 of Nb₄AlC₃(0001), with [101] along [1-100], in 42.6 Å² and 76 atoms; the film is strained by +2.3% and −1.7% in the plane and −0.2% along its normal", "values": {"work_of_separation_J_per_m2": 4.09, "shortest_distance_across_A": 2.72, "contact_potential_eV": 0.63}, "standard_errors": {}, "definitions": {"work_of_separation_J_per_m2": "The energy to part the interface into two relaxed slabs, with the film still strained.", "shortest_distance_across_A": "The shortest distance between an atom of the substrate and one of the film.", "contact_potential_eV": "The film's work function less the substrate's, on the bare faces that join."}, "search": ["the learned potential PET-MAD, with D3's dispersion, relaxed 32 placings of 4 pairs of endings, and has a work of separation of 4.42 J/m² for this one", "Nb₄AlC₃ ends, before relaxing and in one cell of its face, in Nb, C at 1.2 Å, Nb at 2.5 Å", "HfGe₂ ends, before relaxing and in one cell of its face, in Ge₂, Hf at 2.2 Å, Ge at 2.9 Å"], "other_endings": ["in the same DFT with HfGe₂ ending in Hf, Ge at 0.7 Å, Ge at 2.5 Å, which ranks 0.17 J/m² behind: contact potential −0.72 eV and work of separation 3.86 J/m², with a bare work function of 3.86 eV for HfGe₂ and Ge–Nb nearest across (its joined cell's furthest atom, of Ge, moved 0.88 Å)"], "bonding": "shortest distance across 2.72 Å (Ge–Nb, the film's atom first); contacts within 1.17 times their covalent radii and 0.7 Å of both atoms' shortest: Ge–Nb 37.6 per nm² at 2.72–3.15 Å", "structure": {"cell_A": [[0.0, 5.43, 0.0], [-7.838, -2.715, 0.0], [0.0, 0.0, 38.4]], "symbols": "Al Nb C Nb C Nb C Nb Al Nb C Nb C Nb C Nb Al Nb C Nb C Nb C Nb Al Nb C Nb C Nb C Nb Al Nb C Nb C Nb C Nb Hf Ge Ge Hf Ge Ge Hf Ge Ge Hf Ge Ge Hf Ge Ge Hf Ge Ge Hf Ge Ge Hf Ge Ge Hf Ge Ge Hf Ge Ge Hf Ge Ge Hf Ge Ge", "substrate_atoms": 40, "positions_from_the_learned_potential_A": [[-4.7, 0.9, 6.94], [-6.27, 0.0, 9.15], [-6.27, 1.81, 10.32], [-4.71, 0.91, 11.62], [-6.26, 0.01, 12.95], [-6.26, 1.82, 14.31], [-4.74, 0.92, 15.65], [-6.33, 0.01, 16.87], [-1.56, 0.9, 6.94], [-3.14, 0.0, 9.15], [-3.14, 1.81, 10.32], [-1.57, 0.91, 11.62], [-3.14, -0.01, 12.96], [-3.16, 1.82, 14.27], [-1.57, 0.94, 15.55], [-3.11, 0.01, 16.67], [-3.13, 3.62, 6.94], [-4.71, 2.72, 9.15], [-4.7, -0.91, 10.32], [-3.14, 3.62, 11.62], [-4.71, 2.73, 12.96], [-4.72, -0.9, 14.31], [-3.13, 3.59, 15.57], [-4.65, 2.73, 16.87], [-6.27, -1.81, 6.94], [-0.0, 0.0, 9.15], [-0.0, 1.81, 10.32], [-6.27, -1.81, 11.62], [-7.84, 2.71, 12.96], [-7.82, -0.9, 14.27], [-6.24, -1.8, 15.65], [-0.02, 0.01, 16.67], [-7.83, 0.9, 6.94], [-1.57, 2.72, 9.15], [-1.57, 4.53, 10.32], [-0.0, 3.62, 11.62], [-1.57, 2.71, 12.96], [-1.57, 4.52, 14.29], [-0.01, 3.59, 15.57], [-1.57, 2.73, 16.8], [-1.57, -0.0, 31.3], [-1.57, 2.71, 31.46], [-2.88, 4.07, 29.32], [-0.26, 4.07, 28.61], [-1.57, 2.71, 26.48], [-1.57, -0.0, 26.48], [-2.87, 4.07, 24.33], [-0.26, 4.07, 23.64], [-4.17, 2.72, 21.9], [-1.57, 2.72, 21.09], [-0.21, 4.06, 18.99], [-2.93, 4.06, 18.98], [-6.79, -0.0, 31.3], [-6.79, 2.71, 31.46], [-0.26, 1.36, 29.32], [-5.49, -1.36, 28.61], [-6.79, 2.71, 26.48], [-6.79, -0.0, 26.48], [-0.26, 1.36, 24.33], [-5.49, -1.36, 23.64], [-1.57, 0.0, 21.86], [-6.8, 2.72, 21.23], [-5.49, -1.35, 19.14], [-0.21, 1.38, 18.97], [-4.18, 2.71, 31.3], [-4.18, -0.01, 31.46], [-5.49, 1.36, 29.32], [-2.88, 1.36, 28.61], [-4.18, -0.0, 26.48], [-4.18, 2.71, 26.48], [-5.49, 1.36, 24.33], [-2.87, 1.36, 23.64], [-6.8, 0.0, 21.9], [-4.17, 0.01, 21.22], [-2.94, 1.4, 18.97], [-5.49, 1.37, 19.14]], "relaxed_positions_A": [[-4.7, 0.9, 6.94], [-6.27, 0.0, 9.15], [-6.27, 1.81, 10.32], [-4.71, 0.91, 11.62], [-6.27, 0.0, 12.95], [-6.26, 1.8, 14.31], [-4.72, 0.9, 15.61], [-6.33, -0.01, 16.82], [-1.56, 0.9, 6.94], [-3.14, 0.0, 9.15], [-3.14, 1.81, 10.32], [-1.57, 0.91, 11.62], [-3.14, -0.0, 12.94], [-3.13, 1.8, 14.27], [-1.57, 0.91, 15.57], [-3.12, 0.0, 16.68], [-3.13, 3.62, 6.94], [-4.71, 2.72, 9.15], [-4.7, -0.91, 10.32], [-3.14, 3.62, 11.62], [-4.71, 2.72, 12.96], [-4.73, -0.92, 14.32], [-3.12, 3.6, 15.56], [-4.64, 2.71, 16.82], [-6.27, -1.81, 6.94], [-0.0, 0.0, 9.15], [-0.0, 1.81, 10.32], [-6.27, -1.81, 11.62], [-7.84, 2.71, 12.94], [-7.86, -0.91, 14.27], [-6.25, -1.82, 15.61], [-0.02, 0.01, 16.68], [-7.83, 0.9, 6.94], [-1.57, 2.72, 9.15], [-1.57, 4.53, 10.32], [-0.0, 3.62, 11.62], [-1.57, 2.71, 12.95], [-1.57, 4.53, 14.28], [-0.01, 3.6, 15.55], [-1.56, 2.7, 16.78], [-1.58, -0.01, 31.37], [-1.58, 2.71, 31.53], [-2.89, 4.07, 29.39], [-0.27, 4.07, 28.68], [-1.58, 2.71, 26.55], [-1.58, -0.0, 26.55], [-2.88, 4.07, 24.4], [-0.27, 4.07, 23.7], [-4.19, 2.71, 21.93], [-1.58, 2.7, 21.11], [-0.25, 4.09, 19.04], [-2.92, 4.07, 19.05], [-6.8, -0.01, 31.37], [-6.8, 2.71, 31.53], [-0.27, 1.36, 29.39], [-5.5, -1.36, 28.68], [-6.8, 2.71, 26.55], [-6.8, -0.0, 26.55], [-0.27, 1.36, 24.4], [-5.5, -1.36, 23.7], [-1.58, -0.01, 21.92], [-6.81, 2.71, 21.25], [-5.49, -1.36, 19.13], [-0.22, 1.38, 19.02], [-4.19, 2.71, 31.37], [-4.19, -0.01, 31.53], [-5.5, 1.36, 29.39], [-2.89, 1.35, 28.68], [-4.19, -0.01, 26.55], [-4.19, 2.71, 26.55], [-5.5, 1.36, 24.4], [-2.88, 1.36, 23.7], [-6.81, -0.01, 21.93], [-4.19, -0.01, 21.26], [-2.93, 1.37, 19.03], [-5.5, 1.35, 19.12]], "largest_force_eV_per_A": 0.031}, "run_times": ["structure search with the learned potential PET-MAD and D3 (76 atoms): 147 s on 16 vCPUs (AMD EPYC).", "r²SCAN+rVV10 relaxation of a slab in our DFT code, 5 runs (36 to 76 atoms): 65 to 179 s each on 16 vCPUs (AMD EPYC).", "r²SCAN+rVV10 single point of a slab in our DFT code, 5 runs (36 to 76 atoms): 37 to 139 s each on 16 vCPUs (AMD EPYC)."]}